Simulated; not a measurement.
{"material": "amorphous Hf₅₂Si₂₈La₁₄Ti₆ oxide", "nominal_atomic_percent": {"Hf": 17.75, "La": 4.78, "O": 65.87, "Si": 9.56, "Ti": 2.05}, "how_its_cells_were_made": "The learned potential PET-MAD-S 1.6 cooled 6 melts of about 100 atoms (starting temperature 4300 to 4500 K) at 94 to 98 K/ps, with its pressure corrected to DFT's, to 45% of their starting temperature, and then to 300 K in a few ps. VASP, in r²SCAN+rVV10 without spin, then relaxed each glass's atoms and volume at 0 K. Springs kept the hot anions from pairing. So fast a quench leaves more disorder than a real glass has, and the composition may really crystallise or unmix.", "cells": 6, "density": {"method": "The volume that VASP's r²SCAN+rVV10 gave after the learned potential's quench.", "known_error": "It was 4% from the measured density (root mean square) in 45 oxide glasses and dense films.", "g_per_cm3": 6.75}, "thermal_conductivity": {"method": "Calculated by the harmonic theory of Allen and Feldman, in r²SCAN+rVV10 without spin, by our plane-wave PAW DFT code. That relaxed each cell's atoms again at its volume, to 0.003 eV/Å, and found its force constants by perturbation theory, at 500 eV and Γ. They were interpolated to 4×4×4 wavevectors, with the long-ranged forces of the Born charges. A mode's diffusivity sums its couplings to the others by the heat flux, and we gave that sum's delta function a Gaussian's standard deviation of 1.2 meV, which is four spacings of the lower half of the modes. The modes have Bose–Einstein statistics, and the structure is frozen at every temperature. Anharmonicity, the long free paths of sound waves, any electrons' heat and a film's interfaces are left out.", "known_error": "It usually reads low, and it failed its check on films. For about 55 bulk oxide glasses at room temperature, it gave a median 0.8 of the measured value, and 0.65 to 1.1 for eight in ten. About a quarter of those were measured as diffusivities, which we multiplied by our own heat capacities. For 19 oxide and nitride films the median was 0.8 too, but that range was 0.5 to 1.6, and it predicted the changes between one laboratory's films no better than assuming none. In–Zn and In–Ga–Zn oxides read 0.45 to 0.75, and no oxide of Hf or Zr could be checked. Other temperatures are nearly unchecked, and the cold values can be much lower still, as Si₃N₄'s was at 100 K.", "numerical_tests": "In tests on three to fourteen oxide cells each, other k-points, a higher cutoff or HSE06 moved the value at 300 K by under 2%. Twice the atoms moved Al₂O₃'s by 2%, and SiO₂'s by −1 ± 8%. VASP's force constants, with our own sum, agreed within 3% in two cells.", "cautions": ["Some of these results are doubtful; see the notes after them."], "at_300_k_w_per_m_k": 0.685, "its_standard_error_over_the_cells": 0.007, "by_cell_at_300_k_w_per_m_k": {"1": 0.673, "2": 0.672, "3": 0.701, "4": 0.685, "5": 0.669, "6": 0.711}, "thermal_diffusivity_at_300_k_mm2_per_s": 0.298, "by_temperature_w_per_m_k": {"100 K": 0.344, "150 K": 0.47, "200 K": 0.565, "250 K": 0.634, "300 K": 0.685, "400 K": 0.751, "500 K": 0.789, "600 K": 0.813}, "notes_on_the_results": {"cautions": ["In cells 1 and 2, some interpolated modes away from Γ are imaginary, and are left out."]}}, "minimum_thermal_conductivity": {"method": "Cahill and Pohl's formula, for comparison, with the speeds of sound from Voigt's averages of VASP's r²SCAN+rVV10 elastic constants. For those a learned potential proposed how the ions follow a strain.", "known_error": "For about 75 oxides and nitrides, the value at 300 K was a median 1.0 times the measured one, and 0.7 to 1.6 for eight in ten. Such cells' Young's moduli average about a fifth under the measured ones, so the speeds are probably a tenth low.", "longitudinal_and_transverse_speeds_km_per_s": [4.89, 2.56], "at_300_k_w_per_m_k": 0.91, "at_high_temperature_w_per_m_k": 1.0}, "thermodynamics": {"method": "Our harmonic sums over the same r²SCAN+rVV10 modes of our DFT code, at constant volume.", "known_error": "They weren't checked against measurements. They leave out anharmonicity, expansion, the glass transition and the configurational entropy.", "heat_capacity_j_per_g_k": {"100 K": 0.141, "150 K": 0.21, "200 K": 0.265, "250 K": 0.308, "300 K": 0.34, "400 K": 0.384, "500 K": 0.411, "600 K": 0.428}, "vibrational_entropy_at_300_k_j_per_k_and_mole_of_atoms": 18.9, "zero_point_energy_mev_per_atom": 76.6}, "vibrations": {"method": "Our sums over the same harmonic r²SCAN+rVV10 modes and Allen–Feldman diffusivities of our DFT code, with the cells pooled. A participation ratio is 1 where all atoms share a mode's energy equally.", "known_error": "They weren't checked against measurements. In four cells of various glasses, VASP's wavenumbers agreed within about 5 cm⁻¹ (root mean square). So small a cell describes the lowest band poorly, and overstates a localised mode's participation ratio.", "columns": ["per cent of the modes", "their mean diffusivity in mm²/s", "per cent of the conductivity at 300 K", "their mean participation ratio at Γ", "per cent of the infrared intensity at Γ, by the Born charges of every cell"], "by_wavenumber_per_cm": {"0 to 100": [9.4, 0.514, 22.4, 0.2, 1.0], "100 to 200": [17.1, 0.326, 25.1, 0.29, 5.1], "200 to 300": [14.7, 0.252, 15.4, 0.37, 12.1], "300 to 400": [13.4, 0.262, 13.1, 0.34, 15.5], "400 to 500": [12.6, 0.254, 10.3, 0.33, 16.6], "500 to 600": [11.0, 0.258, 7.7, 0.31, 12.5], "600 to 700": [5.9, 0.253, 3.4, 0.21, 7.0], "700 to 800": [4.0, 0.134, 1.0, 0.13, 4.7], "800 to 900": [4.4, 0.117, 0.7, 0.1, 8.4], "900 to 1000": [4.4, 0.146, 0.7, 0.1, 9.2], "1000 to 1100": [2.5, 0.157, 0.3, 0.07, 6.1], "1100 to 1200": [0.5, 0.127, 0.0, 0.03, 1.6]}}, "dielectric_response": {"method": "Perturbation theory in r²SCAN+rVV10 by our DFT code, on a shifted 2×2×2 mesh, with the ions' part from the harmonic modes at Γ. One soft mode can dominate that part in a cell, so these are medians over every cell.", "known_error": "These weren't themselves checked against measurements. In 356 oxide cells both constants were a median 2% above those of a method in VASP, whose static constant erred by about 25% against measured oxides. That one was 1.6 to 1.8 times too high for five of nine films with much La or Zr, and only 0.4 to 0.6 of the four highest measured constants, those of Nb₂O₅, SrTa₂O₆, LaLuO₃ and a bismuth borate.", "electronic_dielectric_constant": 3.78, "static_dielectric_constant": 16.1, "mean_born_charges_e": {"Hf": 4.81, "La": 4.21, "O": -2.25, "Si": 3.47, "Ti": 4.56}}, "run_times": ["r²SCAN+rVV10 relaxation, perturbation theory with a field and Allen–Feldman sums in our DFT code, 6 runs (99 to 102 atoms): 648 to 777 s each on 16 vCPUs (AMD EPYC)."]}